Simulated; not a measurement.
{"formula": "Ni3PtGe4", "space_group": "Pm", "property": "optical response and colour of a metal", "method": {"name": "r²SCAN", "program": "dft", "known_error": "In our tests on 21 metals, its reflectance near 633 nm missed the measured one by 4 percentage points in the median, but by 19 to 28 in copper, TiN and AuAl₂, and in an earlier test by 38 in VN."}, "notes": ["The spectrum is that of independent particles, without local fields or spin–orbit coupling. The free electrons' damping isn't calculated, but taken as 0.1 eV. The transitions between bands are smeared by 0.1 eV, and their lifetimes, which would smooth peaks and dips, are left out.", "A reflectance is a flat surface's at normal incidence, and the colour is that of its mirror reflection in daylight. They and ε are means over polarisations. The film is free-standing and has that mean ε, and the sunlight is AM1.5G. The sphere is far smaller than the wavelength, and a value for a range is a mean over photon energy.", "The lowest plasmon is taken as the first energy at which ε₁ rises through zero with an ε₂ under 2, or under 5 if that zero is sharp. The strongest peak of energy loss can lie far higher. Over 8 eV ε₁ often grazes zero, so the plasmon can be many eV wide, and another zero could have counted. Its energy hasn't been tested against measurement."], "values": {"unscreened_plasma_energy_of_free_electrons_eV": 4.6, "least_unscreened_plasma_energy_over_polarisations_eV": 3.96, "polarisation_of_plasmon_and_onset": "in the direction in which the crystal conducts best", "lowest_plasmon_eV": 19.11, "interband_onset_eV": null, "reflectance_percent": {"450 nm": 49, "550 nm": 54, "633 nm": 55, "650 nm": 55}, "permittivity_at_633_nm": {"ε1": 2.6, "ε2": 23}, "interband_ε2": {"0.5 eV": 52, "0.75 eV": 27, "1 eV": 22, "1.25 eV": 24, "1.5 eV": 24, "2 eV": 23, "3 eV": 15, "5 eV": 12}, "colour_CIELAB": {"L*": 78, "a*": 0, "b*": 5, "C*": 5}, "sunlight_absorbed_by_an_opaque_piece_percent": 44, "daylight_through_a_10_nm_film_percent": 22, "width_of_hyperbolic_range_eV": 0.0, "absorption_of_a_small_sphere_in_water_um2_per_um3": {"400 to 700 nm": 13, "700 to 1350 nm": 5.3}, "mean_interband_ε2_from_800_to_2500_nm": 27}, "structure": {"cell": {"a": 5.404, "b": 3.523, "c": 5.933, "beta": 90.13}, "sites": [["Ni", "1a", 0, 0, 0], ["Ni", "1a", 0.4924, 0, 0.8929], ["Ni", "1b", 0.5025, 0.5, 0.5085], ["Pt", "1b", 0.0031, 0.5, 0.3886], ["Ge", "1a", 0.3263, 0, 0.2755], ["Ge", "1a", 0.8002, 0, 0.6248], ["Ge", "1b", 0.1975, 0.5, 0.7922], ["Ge", "1b", 0.6874, 0.5, 0.0962]], "relaxed_in": "r²SCAN", "starting_structure": "a calculated one from the Open Quantum Materials Database"}, "ground_state": {"method": "r²SCAN", "program": "dft", "energy_above_hull_meV_per_atom": 7, "magnetic_order": "none"}, "notes_on_the_results": {"notes": ["The free electrons' plasma energy is 4.60 eV (5.1 along b, 4.7 along a and 4.0 along c). The plasmon is given for light polarised in the direction in which the crystal conducts best. That polarisation's ε₁ first rises through zero at 1.20 eV, but with an ε₂ of 30 that is too damped to count as a plasmon. The lowest zero that is sharp, or has little loss, is the plasmon at 19.11 eV.", "For light polarised in the direction in which the crystal conducts best, the ε₂ of the transitions between bands is already over 1 at 0.3 eV, the lowest energy that is looked at, so no onset is given. A clear window, in which it stays under 1 just above the plasmon, is looked for only where the plasmon lies under 5 eV.", "At 633 nm, by axis, ε is −3.3 + 27i along b, 0.46 + 23i at 8° from c and 11 + 20i nearly perpendicular to the bc plane. Depending on the polarisation, the reflectance runs from 49 to 60%, a contrast of 12 points by the unrounded values.", "The absorption of a small sphere of it in water has no strong, clear peak between 0.5 and 5 eV, but rises to 44 μm² per μm³ by 5 eV. The sphere's plasmon needs ε₁ near −3.5 and a small ε₂.", "From 1.71 eV to 3.64 eV, ε₁ is negative for one polarisation and positive for another, and that is the widest of several such stretches. But to count as hyperbolic it has to be larger in size than ε₂ in both, and no such range is 0.05 eV wide. Within that stretch it comes nearest at 2.24 eV, where ε is −4.3 + 20i along b and 7.4 + 22i at 11° from a."]}, "run_times": {"this_property": ["r²SCAN single point with independent-particle optics (8 atoms, 480 k-points, 56 empty bands, k·p interpolation between the k-points): 37 min on 16 vCPUs (AMD EPYC)."]}}